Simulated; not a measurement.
{"formula": "CrCoAlB2", "space_group": "Amm2", "property": "relaxed structure and formation energy", "method": {"name": "r²SCAN", "program": "dft", "known_error": "On magnetic metals in our tests, it missed measured formation enthalpies by 0.08 eV per atom and volumes by 2% on average. Its competing phases and elements may have used any of our builds. Put on one zero, their energies agreed within 0.13 meV per atom in nine of ten, but about one magnetic run in fifty ended in another state."}, "notes": ["A learned potential took the relaxation's first steps, and DFT finished it. No distortion of lower symmetry was looked for, except any that an order of spins or orbitals brings, so the crystal may be unstable against one.", "The hull is built from a list of measured and predicted phases of these elements, in the same method. Most of those were relaxed by a learned potential and then loosely by DFT, which in a few left the potential's cell as it was.", "In our tests the cohesive energies of 22 transition metals missed by 0.4 eV per atom on average, and a compound carries its elements' errors in proportion.", "The states at the Fermi level are averaged over about 0.1 eV.", "A label such as B1 counts that element's sites, in the structure's order.", "Our list of phases has no other structure of this formula, so none was compared.", "r²SCAN puts the magnetic metals Cr, Fe and Co too low in energy beside many of their compounds, so one that has been made can seem unstable, most of all where that element is among its competing phases. In our tests, the formation energies of CoSb, Co₂P, Zr₂Co, HfCo₂, FeGe, FeSi and Cr₃Si lay about 0.1 to 0.2 eV per atom above measured ones, but those of Pt's alloys with Cr or Fe (CrPt₃, FePt, FePt₃ and Fe₃Pt) lay about as far below.", "r²SCAN can give a metal moments that are too large, or that the real one lacks, and can choose the wrong order."], "caution": "Some of these results are doubtful; see the notes after them.", "structure": {"cell": {"a": 2.916, "b": 2.888, "c": 10.992}, "sites": [["Cr", "2a", 0, 0, 0], ["Co", "2a", 0, 0, 0.3003], ["Al", "2b", 0.5, 0, 0.6522], ["B", "2b", 0.5, 0, 0.4433], ["B", "2b", 0.5, 0, 0.8551]], "relaxed_in": "r²SCAN", "before_relaxation": {"source": "a calculated one from the Open Quantum Materials Database", "space_group": "Amm2", "cell": {"a": 2.93, "b": 2.908, "c": 10.921}, "sites": [["Cr", "2a", 0, 0, 0], ["Co", "2a", 0, 0, 0.2979], ["Al", "2b", 0.5, 0, 0.6513], ["B", "2b", 0.5, 0, 0.4431], ["B", "2b", 0.5, 0, 0.8555]]}}, "values": {"formation_energy_eV_per_atom": -0.314, "energy_above_hull_meV_per_atom": 111, "cohesive_energy_eV_per_atom": 5.15, "band_gap_eV": 0.0, "states_at_fermi_level_per_eV_per_atom": 0.23, "unenhanced_sommerfeld_coefficient_mJ_per_K2_per_mol_of_atoms": 0.54, "density_g_per_cm3": 5.72, "volume_Å3_per_atom": 9.26, "magnetic_order": "antiferromagnetic", "kind_of_order_is_decided_in_this_method": true, "net_moment_μB_per_formula_unit": 0.0, "dimensions_of_bonding": 3, "is_polar": true, "nearest_neighbours_Å": {"B–B": 1.74, "Co–B": 2.14, "Cr–B": 2.15, "Al–B": 2.23}, "neighbours": {"Cr": "6 B (4 at 2.15 and 2 at 2.16 Å), 2 Co at 2.63 Å, 4 Al at 2.65 Å and 4 Cr (2 at 2.89 and 2 at 2.92 Å)", "Co": "6 B at 2.14 Å, 4 Al at 2.62 Å and 2 Cr at 2.63 Å", "Al": "2 B at 2.23 and 2.30 Å (180° apart), 4 Co at 2.62 Å, 4 Cr at 2.65 Å and 4 Al (2 at 2.89 and 2 at 2.92 Å)", "B1": "2 B at 1.74 Å (112° apart), 2 Co at 2.14 Å, 4 Cr at 2.15 Å and 1 Al at 2.30 Å", "B2": "2 B at 1.74 Å (112° apart), 4 Co at 2.14 Å, 2 Cr at 2.16 Å and 1 Al at 2.23 Å"}, "shortest_distances_of_other_pairs_Å": {"Co–Co": 2.89}, "lowest_mixture_of_other_formulas": [{"formula": "CrB2", "space_group": "P6/mmm", "share_of_atoms": 0.6, "formation_energy_eV_per_atom": -0.351, "structure_is_from": "the Materials Project"}, {"formula": "CoAl", "space_group": "Pm-3m", "share_of_atoms": 0.4, "formation_energy_eV_per_atom": -0.537, "structure_is_from": "the Materials Project"}], "energy_above_that_mixture_meV_per_atom": 111}, "notes_on_the_results": {"notes": ["The formation energy is relative to antiferromagnetic bcc Cr, ferromagnetic fcc Co (lower in r²SCAN than its usual form), fcc Al and α-rhombohedral B.", "Against the structure on which the magnetic orders were first compared, the lowest one's relaxation strains the crystal by up to 1.0% and shifts atoms by up to 0.07 Å.", "It has no gap, as the valence and conduction bands overlap, by at least 0.45 eV."]}, "run_times": {"relaxation_and_ground_state": ["The learned potential PET-OMat, first guess at the structure, which DFT may not use (5 atoms): 11 s on 4 vCPUs (Intel Xeon).", "r²SCAN single point, 18 runs: from 13 s (5 atoms, 216 k-points, spin-polarised) to 51 s (5 atoms, 1,944 k-points, spin-polarised) on 4 vCPUs (Intel Xeon), summing to 8.8 min.", "r²SCAN single point, 12 runs (spin-polarised): from 7 s (10 atoms, 594 k-points, light settings) to 45 s (10 atoms, 1,008 k-points) on 16 vCPUs, summing to 3.1 min.", "r²SCAN relaxation, 6 runs (spin-polarised): from 8 s (10 atoms, 400 k-points, 7 steps) to 40 s (10 atoms, 400 k-points, 10 steps) on 16 vCPUs, summing to 2.1 min.", "r²SCAN relaxation (5 atoms, 800 k-points, 8 steps): 28 s on 4 vCPUs (Intel Xeon).", "r²SCAN single point with band energies, 4 runs (10 atoms, 1,008 k-points, spin-polarised): from 21 s (bands at 18 k-points) to 78 s (bands at 1,082 k-points) on 16 vCPUs, summing to 2.8 min.", "Together these used 2.8 vCPU-hours."]}}